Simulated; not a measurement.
{"formula": "GeSi7", "space_group": "P-43m", "property": "infrared spectrum", "method": {"name": "r²SCAN, from the harmonic vibrations at Γ and the Born charges", "program": "dft", "known_error": "In our tests of r²SCAN on 200 measured infrared and Raman lines of 41 crystals, half of the frequencies were within 1.6% and nine in ten within 7%, soft ones worst, but no intensity was compared with a measurement."}, "notes": ["By symmetry, the optical modes are A1 + E, seen in Raman spectra alone; 4T2, seen in both Raman and infrared spectra; and 2T1, seen in neither.", "The lines are at their harmonic, transverse frequencies. Stability away from Γ wasn't calculated. Intensities are areas, averaged over directions and for a mole of the formula as it's written. A relative one has the largest as 100, and is null where symmetry forbids the line. Only the main shares of the kinetic energy are given. A line with no motion named may still stretch bonds."], "structure": {"cell": {"a": 5.469}, "sites": [["Ge", "1a", 0, 0, 0], ["Si", "3c", 0, 0.5, 0.5], ["Si", "4e", 0.2524, 0.2524, 0.2524]], "relaxed_in": "r²SCAN", "starting_structure": "a calculated one from the Materials Project"}, "values": {"infrared_active_lines": 4, "strongest_line_cm-1": 440, "its_intensity_km_per_mol": 1.18, "total_intensity_km_per_mol": 2.05, "highest_polar_longitudinal_frequency_cm-1": 506, "lines": [{"frequency_cm-1": 129, "symmetry": "T2", "relative_intensity": 13, "raman_active": true, "kinetic_energy": "Si 61%, Ge 39%"}, {"frequency_cm-1": 159, "symmetry": "T1", "relative_intensity": null, "raman_active": false, "kinetic_energy": "Si 100%"}, {"frequency_cm-1": 345, "symmetry": "T2", "relative_intensity": 0, "raman_active": true, "kinetic_energy": "Si 69%, Ge 31%", "motion": "stretches Ge–Si"}, {"frequency_cm-1": 411, "symmetry": "A1", "relative_intensity": null, "raman_active": true, "kinetic_energy": "Si 100%", "motion": "stretches Ge–Si"}, {"frequency_cm-1": 415, "symmetry": "E", "relative_intensity": null, "raman_active": true, "kinetic_energy": "Si 100%"}, {"frequency_cm-1": 440, "symmetry": "T2", "relative_intensity": 100, "raman_active": true, "kinetic_energy": "Si 98%", "motion": "stretches Si–Si"}, {"frequency_cm-1": 456, "symmetry": "T1", "relative_intensity": null, "raman_active": false, "kinetic_energy": "Si 100%", "motion": "stretches Si–Si"}, {"frequency_cm-1": 506, "symmetry": "T2", "relative_intensity": 61, "raman_active": true, "kinetic_energy": "Si 99%", "motion": "stretches Si–Si"}]}, "ground_state": {"method": "r²SCAN", "program": "dft", "energy_above_hull_meV_per_atom": 4, "magnetic_order": "none"}, "notes_on_the_results": {"notes": ["The Born charges, as means over directions and each element's atoms, are 0.00 for Ge and 0.00 for Si. A flat surface's strongest phonon polariton, at which the permittivity is −1, lies at 440 cm⁻¹.", "The remaining notes are on the crystal's structure and ground state.", "At its size, the gap in r²SCAN is typically 20 to 40% too narrow, by our tests, and can be under half the real one."]}, "run_times": {"this_property": ["r²SCAN DFPT Γ-point phonons, permittivity and Born charges with their ground state (8 atoms, 256 k-points, 256-point k-mesh for the field's response in a reduced basis): 41 s on 16 vCPUs (AMD EPYC)."]}}